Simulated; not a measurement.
{"formula": "YbVO3", "space_group": "P-1", "property": "Bader charges", "method": {"name": "r²SCAN+U (U = 1 eV on V), with Bader's analysis of the density", "program": "our DFT code", "known_error": "In our tests on over 100 crystals, our DFT code's and VASP's mean charges of an element differed by 0.01 e in the median, and by about 0.3 e at most, in perchlorates, where our DFT code's match a calculation with all the electrons."}, "notes": ["Sites are numbered by element in the order of the structure's list, and are given only where an element's atoms differ by 0.05 e or more.", "A Bader charge is not an oxidation state: in a salt it's usually smaller, and in an alloy it also counts how the atoms share the space.", "Our own script averages the atoms' charges, and gives any maximum of the density on a bond between two like atoms of a non-metal or metalloid to those atoms.", "Electrons between the atoms, as in an electride, count as an atom's unless the density has a maximum there.", "The values leave out spin–orbit coupling.", "The remaining notes are on the crystal's structure and ground state.", "r²SCAN binds trivalent Yb too weakly, by about 0.6 eV for each Yb atom beyond its usual error, and divalent YbCl₂ by 0.4, in our tests against measurement. It also puts Yb's filled 4f levels too high, which narrows the gap of a compound of divalent Yb or closes it.", "r²SCAN+U can choose the wrong magnetic order, or give one to a crystal that really has none.", "With a U, an order of the d orbitals can distort a crystal far more than it really does."], "caution": "The crystal's structure or ground state is in some doubt; see the notes after the results.", "values": {"mean_charges_e": {"Yb": 2.0, "V": 2.02, "O": -1.34}, "charges_of_unlike_sites_e": {"V1": 2.0, "V2": 1.97, "V3": 1.99, "V4": 2.11}, "mean_basin_volumes_Å3": {"Yb": 12.3, "V": 7.3, "O": 11.7}}, "structure": {"cell": {"a": 5.241, "b": 5.525, "c": 7.566, "alpha": 90, "beta": 90.54, "gamma": 90.42}, "sites": [["Yb", "2i", 0.0168, 0.4324, 0.2456], ["Yb", "2i", 0.4791, 0.9338, 0.2499], ["V", "1a", 0, 0, 0], ["V", "1b", 0, 0, 0.5], ["V", "1e", 0.5, 0.5, 0], ["V", "1h", 0.5, 0.5, 0.5], ["O", "2i", 0.1092, 0.9623, 0.7466], ["O", "2i", 0.1903, 0.7036, 0.0563], ["O", "2i", 0.2076, 0.6915, 0.4466], ["O", "2i", 0.3042, 0.2003, 0.0539], ["O", "2i", 0.3039, 0.1996, 0.4448], ["O", "2i", 0.3954, 0.4652, 0.7513]], "relaxed_in": "r²SCAN+U (U = 1 eV on V)", "starting_structure": "a measured one from the Crystallography Open Database"}, "ground_state": {"method": "r²SCAN+U", "program": "our DFT code", "energy_above_hull_meV_per_atom": 0, "magnetic_order": "ferrimagnetic"}, "notes_on_the_results": {"notes": ["The remaining notes are on the crystal's structure and ground state.", "The crystal's relaxation began in space group Pnma with 20 atoms in the primitive cell, and didn't keep that symmetry.", "The crystal comes out as a metal with its U, which suits insulators: a U favours moments, and an order of charges or orbitals that would open a gap can be missed."]}, "run_times": {"this_property": ["Our DFT code, r²SCAN+U single point with Bader charges, with its SCF unconverged (20 atoms, 400 k-points, spin-polarised): 9.0 min on 16 vCPUs (AMD EPYC).", "Our DFT code, r²SCAN+U single point with Bader charges (20 atoms, 400 k-points, spin-polarised): 27 min on 32 vCPUs (Intel Xeon).", "Together these used 17 vCPU-hours."]}}